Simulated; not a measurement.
{"formula": "Sc4FeSe", "space_group": "Pnma", "property": "Bader charges", "method": {"name": "r²SCAN, with Bader's analysis of the density", "program": "our DFT code", "known_error": "In our tests on over 100 crystals, our DFT code's and VASP's mean charges of an element differed by 0.01 e in the median, and by about 0.3 e at most, in perchlorates, where our DFT code's match a calculation with all the electrons."}, "notes": ["Sites are numbered by element in the order of the structure's list, and are given only where an element's atoms differ by 0.05 e or more.", "A Bader charge is not an oxidation state: in a salt it's usually smaller, and in an alloy it also counts how the atoms share the space.", "Our own script averages the atoms' charges, and gives any maximum of the density on a bond between two like atoms of a non-metal or metalloid to those atoms.", "Electrons between the atoms, as in an electride, count as an atom's unless the density has a maximum there.", "The remaining notes are on the crystal's structure and ground state.", "r²SCAN can give a metal moments that are too large, or that the real one lacks, and can choose the wrong order."], "values": {"mean_charges_e": {"Sc": 1.23, "Fe": -3.22, "Se": -1.71}, "charges_of_unlike_sites_e": {"Sc1": 1.2, "Sc2": 1.3, "Sc3": 1.19, "Sc4": 1.24}, "mean_basin_volumes_Å3": {"Sc": 14.0, "Fe": 34.9, "Se": 31.4}}, "structure": {"cell": {"a": 7.134, "b": 3.903, "c": 17.567}, "sites": [["Sc", "4c", 0.0055, 0.25, 0.0677], ["Sc", "4c", 0.0636, 0.25, 0.7862], ["Sc", "4c", 0.1115, 0.25, 0.3538], ["Sc", "4c", 0.1427, 0.25, 0.5408], ["Fe", "4c", 0.2486, 0.25, 0.9366], ["Se", "4c", 0.2358, 0.25, 0.1991]], "relaxed_in": "r²SCAN", "starting_structure": "a calculated one from the Alexandria database"}, "ground_state": {"method": "r²SCAN", "program": "our DFT code", "energy_above_hull_meV_per_atom": 74, "magnetic_order": "antiferromagnetic"}, "run_times": {"this_property": ["Our DFT code, r²SCAN single point with Bader charges (24 atoms, 180 k-points, spin-polarised): 6.2 min on 16 vCPUs (Intel Xeon)."]}}